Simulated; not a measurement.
{"formula": "Y8Ge3AsTe4", "space_group": "R-3m", "property": "Bader charges", "method": {"name": "r²SCAN+rVV10, with Bader's analysis of the density", "program": "our DFT code", "known_error": "In our tests on over 100 crystals, our DFT code's and VASP's mean charges of an element differed by 0.01 e in the median, and by about 0.3 e at most, in perchlorates, where our DFT code's match a calculation with all the electrons."}, "notes": ["A Bader charge is not an oxidation state: in a salt it's usually smaller, and in an alloy it also counts how the atoms share the space.", "Our own script averages the atoms' charges, and gives any maximum of the density on a bond between two like atoms of a non-metal or metalloid to those atoms.", "Electrons between the atoms, as in an electride, count as an atom's unless the density has a maximum there.", "The values leave out spin–orbit coupling."], "structure": {"cell": {"a": 8.446, "c": 21.154}, "sites": [["Y", "6c", 0, 0, 0.24], ["Y", "18h", 0.1651, 0.8349, 0.0937], ["Ge", "9d", 0.5, 0, 0.5], ["As", "3b", 0, 0, 0.5], ["Te", "3a", 0, 0, 0], ["Te", "9e", 0.5, 0, 0]], "relaxed_in": "r²SCAN+rVV10", "starting_structure": "a calculated one from the Alexandria database"}, "values": {"mean_charges_e": {"Y": 1.74, "Ge": -2.12, "As": -1.92, "Te": -1.41}, "mean_basin_volumes_Å3": {"Y": 16.5, "Ge": 35.5, "As": 34.7, "Te": 40.6}}, "ground_state": {"method": "r²SCAN+rVV10", "program": "our DFT code", "energy_above_hull_meV_per_atom": 0, "magnetic_order": "none"}, "run_times": {"this_property": ["Our DFT code, r²SCAN+rVV10 single point with Bader charges (16 atoms, 8×8×8 k-mesh): 31 s on 16 vCPUs (AMD EPYC)."]}}